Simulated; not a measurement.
{"formula": "Li4SrP2", "space_group": "R-3m", "property": "point defect", "of": {"defect": "Li vacancy", "site": ["Li", "6c", 0, 0, 0.4298]}, "method": {"name": "HSE06 supercell at one k-point, with the atoms held where r²SCAN left them after a search in PBEsol, and corrected for its size", "program": "VASP 6.6.1, with our DFT code for the band gap and the permittivities, and pydefect 0.10.1 for the correction"}, "notes": ["A shallow level's depth isn't the hybrid's own, since the model takes its mass and permittivity from the study in r²SCAN.", "The remaining notes are on the crystal's structure and ground state.", "The gap in r²SCAN is typically 20 to 30% too narrow, by our tests."], "caution": "Some of these results are doubtful; see the notes after them.", "values": {"host_band_gap_eV": 1.65, "stable_charges": [0, -1], "transition_levels": [{"charges": "0/-1", "above_valence_band_eV": 0.04, "below_conduction_band_eV": 1.61, "kind": "shallow acceptor"}]}, "structure": {"cell": {"a": 4.284, "c": 23.526}, "sites": [["Li", "6c", 0, 0, 0.1377], ["Li", "6c", 0, 0, 0.4298], ["Sr", "3a", 0, 0, 0], ["P", "6c", 0, 0, 0.2458]], "relaxed_in": "r²SCAN", "starting_structure": "a calculated one from the Materials Project"}, "ground_state": {"method": "r²SCAN", "program": "our DFT code", "energy_above_hull_meV_per_atom": 0, "magnetic_order": "none"}, "notes_on_the_results": {"notes": ["Charges from +1 to −1 were calculated, in a supercell of 49 atoms whose images lie 10.2 Å apart. There, at one mean-value k-point, away from Γ, VASP relaxed ten defect structures with PBEsol, and then, with r²SCAN, the best at each charge that the defect held. A relaxation stops, often at its first step in the second functional, once it is predicted to gain under 4 meV more in the first or 8 meV in the second, and that gain is counted. One that runs out of steps may have up to 50 meV left. The size correction (after Kumagai and Oba) uses a static permittivity of 13.2 to 17.6 by axis. Of two sites it is on the one that is lowest at a charge of −1, by 0.02 eV in PBEsol. Its other charges were started only there, and on another site its levels may differ.", "VASP then ran HSE06 on two of the defect's structures and on the perfect cell, with the atoms held. Those are the states that were stable in r²SCAN or might become so, and the hybrid hasn't tested any other charge. The valence-band top is the perfect cell's highest level, moved by r²SCAN's step from its k-point to the true top, and the gap of 1.7 eV is HSE06's by our DFT code.", "As the Fermi level rises through the gap, the defect's charge goes from 0 to −1. (0/−1) is shallow: no deeper state of its hole was found, and a hydrogen-like model with a calculated band mass of 0.7 free-electron masses binds it by roughly 0.045 eV. No positive state was found to be stable in the gap.", "Counting from the valence-band top, the study from r²SCAN's energies, in the same gap, has (0/−1) shallow, about 0.045 eV from the valence-band top by a hydrogen-like model.", "At a charge of −1, its 3 nearest P (at first 2.48 Å away) move about 0.05 Å outwards, and its 3 nearest Li (at first 2.66 Å away) move about 0.35 Å inwards.", "In HSE06 some of the charge is in a band at a charge of 0, so that state is left out.", "These further numbers aren't settled. A state at a charge of 0 isn't counted, since some of the charge is in a band. If it is counted, then by HSE06's own states, at 0 and −1, (0/−1) lies 0.16 eV above the valence-band top. The energy of so spread a hole depends on the cell. At its one k-point, the perfect crystal's highest filled level lies 0.28 eV below the valence-band top, and the hole gains up to 0.15 eV by exchange with itself."], "on_the_method": {"known_error": "This sort of defect wasn't checked systematically, but donors' levels deeper than 0.1 eV were 0.3 eV from measured ones on average, and anion vacancies' 0.5 eV."}}, "run_times": {"this_property": ["Our DFT code, r²SCAN single point (7 atoms, 81 k-points): 5 s on 4 vCPUs (AMD EPYC).", "Our DFT code, HSE06 single point with band energies (7 atoms, 196 k-points, bands at 1 k-point): 28 s on 16 vCPUs (Intel Xeon).", "Our DFT code, r²SCAN single point with band energies (7 atoms, 196 k-points, bands at 4 k-points): 3 s on 4 vCPUs (AMD EPYC).", "Our DFT code, r²SCAN DFPT Γ-point phonons, permittivity and Born charges with their ground state (7 atoms, 196 k-points, further k-points of its own for the field's response): 18 s on 16 vCPUs (AMD EPYC).", "pydefect, finite-size charge corrections, 11 runs: 2 to 4 s each on 4 vCPUs, summing to 28 s.", "Its runs, timed or not, include those on the perfect crystal, and the semilocal search for the defect's structures."]}}